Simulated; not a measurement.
{"formula": "K4NaHg3F12", "space_group": "Im-3m", "property": "relaxed structure and formation energy", "method": {"name": "r²SCAN", "program": "dft", "known_error": "On oxides and halides in our tests, it missed measured formation enthalpies by 0.07 eV per atom and volumes by 1% on average. Its competing phases and elements may have used any of our builds. Put on one zero, their energies agreed within 0.13 meV per atom in nine of ten, but about one magnetic run in fifty ended in another state."}, "notes": ["A learned potential took the relaxation's first steps, and DFT finished it. No distortion of lower symmetry was looked for, except any that an order of spins or orbitals brings, so the crystal may be unstable against one.", "The values with spin–orbit coupling rest on a further run, with no atom moved and the spins started along c. All the others leave it out.", "The hull is built from a list of measured and predicted phases of these elements, in the same method. Most of those were relaxed by a learned potential and then loosely by DFT, which in a few left the potential's cell as it was.", "The states at the Fermi level are averaged over about 0.1 eV.", "A label such as F1 counts that element's sites, in the structure's order.", "The formation energy is relative to bcc K, bcc Na, solid Hg and F₂ molecules.", "Our list of phases has no other structure of this formula, so none was compared.", "Without a U, r²SCAN can turn an insulating oxide or halide with moments into a metal.", "r²SCAN can give a metal moments that are too large, or that the real one lacks, and can choose the wrong order."], "caution": "Some of these results are doubtful; see the notes after them.", "structure": {"cell": {"a": 8.882}, "sites": [["K", "8c", 0.25, 0.25, 0.25], ["Na", "2a", 0, 0, 0], ["Hg", "6b", 0, 0.5, 0.5], ["F", "12d", 0.25, 0, 0.5], ["F", "12e", 0.2546, 0, 0]], "relaxed_in": "r²SCAN", "before_relaxation": {"source": "a calculated one from the Alexandria database", "space_group": "Im-3m", "cell": {"a": 9.055}, "sites": [["K", "8c", 0.25, 0.25, 0.25], ["Na", "2a", 0, 0, 0], ["Hg", "6b", 0, 0.5, 0.5], ["F", "12d", 0.25, 0, 0.5], ["F", "12e", 0.2553, 0, 0]]}}, "values": {"formation_energy_eV_per_atom": -2.228, "energy_above_hull_meV_per_atom": 36, "cohesive_energy_eV_per_atom": 3.05, "band_gap_eV": 0.0, "states_at_fermi_level_per_eV_per_atom": 0.26, "unenhanced_sommerfeld_coefficient_mJ_per_K2_per_mol_of_atoms": 0.61, "density_g_per_cm3": 4.78, "volume_Å3_per_atom": 17.51, "magnetic_order": "ferromagnetic", "kind_of_order_is_decided_in_this_method": true, "net_moment_μB_per_formula_unit": 0.99, "formation_energy_with_spin_orbit_eV_per_atom": -2.226, "band_gap_with_spin_orbit_eV": 0.0, "states_at_fermi_level_with_spin_orbit_per_eV_per_atom": 0.43, "dimensions_of_bonding": 3, "is_polar": false, "nearest_neighbours_Å": {"Hg–F": 2.18, "Na–F": 2.26, "K–F": 3.14}, "neighbours": {"K": "12 F at 3.14 Å [KF₁₂ cuboctahedron]", "Na": "6 F at 2.26 Å [NaF₆ octahedron]", "Hg": "6 F (2 at 2.18 and 4 at 2.22 Å) [HgF₆ octahedron]", "F1": "2 Hg at 2.22 Å (180° apart) and 4 K at 3.14 Å", "F2": "1 Hg at 2.18 Å, 1 Na at 2.26 Å and 4 K at 3.14 Å"}, "shortest_distances_of_other_pairs_Å": {"K–Na": 3.85, "K–Hg": 3.85}, "lowest_mixture_of_other_formulas": [{"formula": "K2HgF4", "space_group": "Pbam", "share_of_atoms": 0.35, "formation_energy_eV_per_atom": -2.409, "structure_is_by_analogy": true}, {"formula": "KHgF4", "space_group": "I4/mcm", "share_of_atoms": 0.3, "formation_energy_eV_per_atom": -1.938, "structure_is_by_analogy": true}, {"formula": "KHgF3", "space_group": "Pmma", "share_of_atoms": 0.25, "formation_energy_eV_per_atom": -2.177, "structure_is_from": "Alexandria"}, {"formula": "NaF", "space_group": "Fm-3m", "share_of_atoms": 0.1, "formation_energy_eV_per_atom": -2.951, "structure_is_from": "the Materials Project"}], "energy_above_that_mixture_meV_per_atom": 36}, "notes_on_the_results": {"notes": ["Through its 6 F, Na shares corners with 6 Hg. Through its 6 F, Hg shares corners with 2 Na and 4 Hg (Hg–F–Hg 180°). That count leaves out K.", "Its Fermi level lies about 0.3 eV below a gap of about 2.2 eV, with 1 hole between them for every 20 atoms. A functional without exact exchange, or a high symmetry, can spread out a carrier that the real crystal traps."]}, "run_times": {"relaxation_and_ground_state": ["The learned potential PET-MAD, first guess at the structure, which DFT may not use (20 atoms): 15 s on 4 vCPUs (Intel Xeon).", "r²SCAN single point, 6 runs (20 atoms): from 8 s (4×4×4 k-mesh, light settings) to 28 s (7×7×7 k-mesh) on 4 vCPUs (Intel Xeon), summing to 96 s.", "r²SCAN single point, 3 runs (spin-polarised): from 5 s (20 atoms, 7×7×7 k-mesh) to 19 s (40 atoms, 32 k-points, light settings) on 16 vCPUs, summing to 36 s.", "r²SCAN relaxation (20 atoms, 5×5×5 k-mesh, spin-polarised, 5 steps): 16 s on 16 vCPUs (Intel Xeon).", "r²SCAN single point with band energies, 2 runs (20 atoms, 7×7×7 k-mesh, spin-polarised): 17 s (bands at 2 k-points) and 23 s (bands at 47 k-points) on 16 vCPUs (Intel Xeon).", "r²SCAN single point with density of states (20 atoms, 4×4×4 k-mesh, 8×8×8 k-mesh for the density of states, spin-polarised): 17 s on 16 vCPUs (Intel Xeon).", "r²SCAN+SOC single point with density of states (20 atoms, 4×4×4 k-mesh, 8×8×8 k-mesh for the density of states): 37 s on 16 vCPUs (AMD EPYC).", "Together these used 46 vCPU-minutes."]}}